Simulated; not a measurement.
{"formula": "Cu3SbSe4", "space_group": "I-42m", "property": "the gap, split-off energies, and Rashba and valley splittings of an insulator", "method": {"name": "a study of the band edges with spin–orbit coupling, starting from the crystal as relaxed in HSE06", "program": "dft", "settings": {"functional": "r2SCAN"}, "run_in": "r²SCAN with spin–orbit coupling", "as_run": ["The DFT code calculated the crystal again in r²SCAN with spin–orbit coupling, self-consistently and with no atom moved."], "in_general": "The DFT code finds the band edges self-consistently with spin–orbit coupling, on the ground state's structure. A Rashba or other linear coefficient is half the slope at which the spins' branches part, from where time reversal joins them. In r²SCAN, split-off energies lie typically 5% under the measurements in Carrier and Wei (arXiv:cond-mat/0403409). One giant Rashba splitting matches Sakano's photoemission (arXiv:1205.3005). The gaps are too narrow. The DFT code gives the levels and spins. Our own scripts take their differences and slopes, and take the crystal field out of a split-off energy by Hopfield's model."}, "notes": ["The DFT code calculated the crystal again in r²SCAN with spin–orbit coupling, self-consistently and with no atom moved."], "values": {"band_gap_with_spin–orbit_coupling_in_r²SCAN_in_eV": 0, "split-off_energy_of_the_valence_edge_in_r²SCAN_in_eV": null, "spin_splitting_at_the_valence_edge_in_r²SCAN_in_meV": null, "linear_coefficient_of_the_valence_edge's_spin_splitting_in_r²SCAN_in_eV_Å": null, "share_of_Rashba's_pattern_in_the_valence_edge's_spins_in_r²SCAN_in_%": null, "share_of_the_valence_edge's_spins_on_one_axis_in_r²SCAN_in_%": null, "overall_share_of_the_valence_edge's_spins_on_one_axis_in_r²SCAN_in_%": null, "split-off_energy_of_the_conduction_edge_in_r²SCAN_in_eV": null, "spin_splitting_at_the_conduction_edge_in_r²SCAN_in_meV": null, "linear_coefficient_of_the_conduction_edge's_spin_splitting_in_r²SCAN_in_eV_Å": null, "share_of_Rashba's_pattern_in_the_conduction_edge's_spins_in_r²SCAN_in_%": null, "share_of_the_conduction_edge's_spins_on_one_axis_in_r²SCAN_in_%": null, "overall_share_of_the_conduction_edge's_spins_on_one_axis_in_r²SCAN_in_%": null, "valley_splitting_of_the_valence_edge_in_r²SCAN_in_meV": null}, "structure": {"cell": {"a": 5.689, "c": 11.341}, "sites": [["Cu", "2a", 0, 0, 0], ["Cu", "4d", 0, 0.5, 0.25], ["Sb", "2b", 0, 0, 0.5], ["Se", "8i", 0.2432, 0.2432, 0.1306]], "relaxed_in": "HSE06", "starting_structure": "a measured one from the Crystallography Open Database"}, "notes_on_the_results": {"notes": ["Band gap with the coupling: none, or under 0.05 eV, against none without it. So the crystal has no band edges to tell of in this functional."]}, "run_times": {"this_calculation": ["r²SCAN+SOC single point with band energies (8 atoms, 147 k-points, with a search for the band edges over many further k-points): 2.8 min on 16 vCPUs (Intel Xeon)."]}}